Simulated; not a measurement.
{"formula": "Ni2Pd4Cu3", "space_group": "C2/m", "property": "Bader charges", "method": {"name": "r²SCAN, with Bader's analysis of the density", "program": "our DFT code", "known_error": "In our tests on over 100 crystals, our DFT code's and VASP's mean charges of an element differed by 0.01 e in the median, and by about 0.3 e at most, in perchlorates, where our DFT code's match a calculation with all the electrons."}, "notes": ["A Bader charge is not an oxidation state: in a salt it's usually smaller, and in an alloy it also counts how the atoms share the space.", "Our own script averages the atoms' charges, and gives any maximum of the density on a bond between two like atoms of a non-metal or metalloid to those atoms.", "Electrons between the atoms, as in an electride, count as an atom's unless the density has a maximum there.", "The remaining notes are on the crystal's structure and ground state.", "r²SCAN can give a metal moments that are too large, or that the real one lacks, and can choose the wrong order."], "caution": "The crystal's structure or ground state is in some doubt; see the notes after the results.", "values": {"mean_charges_e": {"Ni": 0.18, "Pd": -0.25, "Cu": 0.21}, "mean_basin_volumes_Å3": {"Ni": 11.4, "Pd": 15.2, "Cu": 11.2}}, "structure": {"cell": {"a": 13.073, "b": 2.684, "c": 8.652, "beta": 129.38}, "sites": [["Ni", "4i", 0.2913, 0, 0.9323], ["Pd", "4i", 0.0378, 0, 0.7377], ["Pd", "4i", 0.3309, 0, 0.6775], ["Cu", "2a", 0, 0, 0], ["Cu", "4i", 0.3669, 0, 0.4004]], "relaxed_in": "r²SCAN", "starting_structure": "a calculated one from the Alexandria database"}, "ground_state": {"method": "r²SCAN", "program": "our DFT code", "energy_above_hull_meV_per_atom": 79, "magnetic_order": "ferromagnetic", "kind_of_order_is_decided_in_this_method": false}, "notes_on_the_results": {"notes": ["The remaining notes are on the crystal's structure and ground state.", "The magnetic order is undecided, since the lowest states are too close to rank with confidence."]}, "run_times": {"this_property": ["Our DFT code, r²SCAN single point with Bader charges (9 atoms, 960 k-points, spin-polarised): 2.8 min on 16 vCPUs (Intel Xeon)."]}}